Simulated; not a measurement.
{"formula": "SrHgAs2O7", "space_group": "P-1", "property": "large polarons", "method": {"name": "r²SCAN, by Fröhlich's model and Feynman's solution of it, from the band masses, the Born charges and the vibrations at Γ", "program": "dft", "known_error": "In our tests on six simple semiconductors and halides, the electrons' coupling lay within 20% of the value that follows from measurements in five (listed by Devreese, arXiv:cond-mat/0004497) and was half of it in CuCl (whose measured phonon we took from memory), and holes, edges of d or f bands and compounds of Pb, Bi or Po weren't tested."}, "notes": ["Spin–orbit coupling is left out. Where an edge is made of the levels of Hg or As, other than s levels, it can change that carrier's mass severalfold, and the other values change with the mass.", "Masses are in electron masses, at the polar phonons' energy from each band edge, and α is the Fröhlich coupling. The model leaves out short-range forces, which can trap a carrier whatever its α.", "Here k is in the reciprocal vectors of the cell that is given.", "The remaining notes are on the crystal's structure and ground state.", "The gap in r²SCAN is typically 20 to 30% too narrow, by our tests."], "structure": {"cell": {"a": 5.822, "b": 7.292, "c": 7.545, "alpha": 101.49, "beta": 89.76, "gamma": 98.96}, "sites": [["Sr", "2i", 0.1826, 0.2719, 0.4383], ["Hg", "2i", 0.189, 0.1736, 0.9066], ["As", "2i", 0.2912, 0.6678, 0.8792], ["As", "2i", 0.3152, 0.7755, 0.3174], ["O", "2i", 0.0859, 0.8065, 0.8655], ["O", "2i", 0.1089, 0.9141, 0.3235], ["O", "2i", 0.2192, 0.4488, 0.7621], ["O", "2i", 0.2583, 0.6308, 0.4622], ["O", "2i", 0.2896, 0.6237, 0.1011], ["O", "2i", 0.4107, 0.1085, 0.6588], ["O", "2i", 0.4399, 0.2239, 0.153]], "relaxed_in": "r²SCAN", "starting_structure": "a calculated one from the Materials Project"}, "values": {"electron_frohlich_coupling": 2.31, "electron_polaron_binding_meV": 100, "electron_polaron_mass_m_e": 0.64, "hole_frohlich_coupling": 8.08, "hole_polaron_binding_meV": null, "hole_polaron_mass_m_e": null, "mean_longitudinal_polar_phonon_meV": 42}, "ground_state": {"method": "r²SCAN", "program": "dft", "energy_above_hull_meV_per_atom": 0, "magnetic_order": "none"}, "notes_on_the_results": {"notes": ["ε∞ is 3.53 and ε₀ is 10.9, and 1/ε∞ − 1/ε₀, as a mean over directions, is 0.190. The longitudinal polar modes that screen most lie between 17 and 112 meV. One mean stands for them only roughly.", "Electrons, at Γ: the conductivity mass is 0.40, and α uses ⟨√m⟩² = 0.40. Summed over the polar modes, α is 2.31, and with a mean phonon of 42 meV the length √(ħ/2mω) is 15.1 Å. The polaron is bound by 99.9 meV, and its mass is 0.64.", "Holes, at a point near k = (0, 0.4, 0.35): the conductivity mass is 2.8, and α uses ⟨√m⟩² = 5.0. Summed over the polar modes, α is 8.08, and with a mean phonon of 42 meV the length √(ħ/2mω) is 4.3 Å. The polaron is bound by 414 meV, and its mass is 290. With the band's anisotropy, the coupling adds to the polaron's mass, to first order, as α = 13.89 would in a round band. By direction and band, the masses run from about 0.96 to 28 or more, so one mass stands for them only roughly. The polaron's binding and mass count as no value, since so strongly coupled a carrier may well trap itself and hop, which a large polaron's model doesn't describe.", "Each band within 0.12 eV of an edge is calculated out to 0.4 Å⁻¹ from it, and interpolated smoothly between the calculated directions. The conductivity mass is from the carriers' mean squared speed in those bands, by Boltzmann's weights. Their kT is set to two fifths of the phonons' energy, so that a parabolic band's current would be carried at that energy.", "For the coupling and the range of masses, a band is taken as a parabola in each direction, which understates α and the polaron's mass where it flattens further out. Where it doesn't reach the phonons' energy, the parabola is fitted where it comes nearest to that, and is rough. In the coupling, a split-off band counts by its Boltzmann factor at 300 K, or is left out if it's over 0.04 eV away and flat in some direction. A polaron's mass is the conductivity mass times the factor that Feynman's whole solution gives for the ellipsoid that best fits its band."]}, "run_times": {"this_property": ["r²SCAN DFPT Γ-point phonons, permittivity and Born charges with their ground state (22 atoms, 60 k-points, further k-points of its own for the field's response): 4.5 min on 16 vCPUs (Intel Xeon).", "r²SCAN single point with band energies, 2 runs (22 atoms, 36 k-points): 20 s (bands at 189 k-points) and 28 s (bands at 392 k-points) on 16 vCPUs (Intel Xeon).", "Together these used 85 vCPU-minutes."]}}